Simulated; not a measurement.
{"formula": "NbO2", "space_group": "I4_1/a", "property": "self-trapping of a carrier as a small polaron", "of": {"carrier": "hole"}, "method": {"name": "r²SCAN supercell at one k-point, searched from several distortions in PBEsol, with the carrier's self-interaction avoided by taking its energy from an orbital of the distorted, neutral cell and its forces from a run with a twentieth of it, and corrected for the cell's size", "program": "VASP 6.6.1, with our DFT code for the permittivities, and pydefect 0.10.1 for the correction", "known_error": "In 34 cases in oxides and halides, of which only three were free holes, it agreed with measurement on whether a carrier traps itself."}, "notes": ["The supercell has 72 atoms, and its images lie 9.7 Å apart. In that cell, at one mean-value k-point, away from Γ, VASP relaxed five starting distortions with PBEsol, and then with r²SCAN the two lowest that stayed localised. In r²SCAN, at that k-point, the undistorted cell's highest filled orbital is 91% on Nb and 9% on O, counting only what lies within spheres about the atoms. The hole's level is the energy of the highest filled orbital of the distorted, neutral cell.", "The remaining notes are on the crystal's structure and ground state.", "A crystal with this formula and space group has been made, but this one began from another, predicted structure, and needn't have the same arrangement of atoms."], "structure": {"origin_choice": 2, "cell": {"a": 9.688, "c": 5.991}, "sites": [["Nb", "16f", 0.0115, 0.0078, 0.2767], ["O", "16f", 0.1027, 0.4012, 0.0078], ["O", "16f", 0.1094, 0.3851, 0.4868]], "relaxed_in": "r²SCAN", "starting_structure": "a calculated one from the Open Quantum Materials Database"}, "values": {"trapping_energy_eV": null}, "ground_state": {"method": "r²SCAN", "program": "our DFT code", "energy_above_hull_meV_per_atom": 0, "magnetic_order": "none"}, "notes_on_the_results": {"notes": ["Self-trapping energy: not settled, since from one starting structure its level reached the other band edge, which a semilocal gap puts too near, and the method can't follow it there. Another starting structure left the hole on a bonded pair of Nb that were 2.68 Å apart, where it gains 0.29 eV over a free one at the valence-band top, so by this method the trapping energy is at least that.", "In that state its level lies 0.77 eV above the valence-band top. These numbers, and the structure below, are only for information and may be wrong.", "The carrier is shared by two Nb that were already bonded, and hold 34% of its orbital each. Their bond lengthens from 2.68 to 2.80 Å. The first Nb's 6 bonds to O, of 1.94 to 2.17 Å, change by between −0.07 and +0.01 Å.", "These energies already include pydefect's correction for the cell's small size, mostly for the ions' polarisation beyond it. It lowers the hole's energy by 0.13 eV and deepens its level by 0.23 eV, but those parts depend on the supercell. The correction uses a high-frequency permittivity of 10.8 to 10.9 by axis, and a static permittivity of 21 to 32 by axis.", "The remaining notes are on the crystal's structure and ground state.", "At its size, the gap in r²SCAN is typically 20 to 40% too narrow, by our tests, and can be under half the real one."]}, "run_times": {"this_property": ["Our DFT code, r²SCAN single point (24 atoms, 32 k-points): 9 s on 4 vCPUs (AMD EPYC).", "Our DFT code, r²SCAN DFPT Γ-point phonons, permittivity and Born charges with their ground state (24 atoms, 160 k-points, further k-points of its own for the field's response): 1.9 min on 16 vCPUs (AMD EPYC).", "pydefect, finite-size charge corrections, 4 runs: 2 to 3 s each on 4 vCPUs (AMD EPYC), summing to 11 s."]}}